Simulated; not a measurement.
{"formula": "Pd4Pt4Al", "space_group": "I4/mmm", "property": "Bader charges", "method": {"name": "r²SCAN, with Bader's analysis of the density", "program": "our DFT code", "known_error": "In our tests on over 100 crystals, our DFT code's and VASP's mean charges of an element differed by 0.01 e in the median, and by about 0.3 e at most, in perchlorates, where our DFT code's match a calculation with all the electrons."}, "notes": ["A Bader charge is not an oxidation state: in a salt it's usually smaller, and in an alloy it also counts how the atoms share the space.", "Our own script averages the atoms' charges, and gives any maximum of the density on a bond between two like atoms of a non-metal or metalloid to those atoms.", "Electrons between the atoms, as in an electride, count as an atom's unless the density has a maximum there.", "The values leave out spin–orbit coupling."], "caution": "The crystal's structure or ground state is in some doubt; see the notes after the results.", "structure": {"cell": {"a": 8.27, "c": 3.917}, "sites": [["Pd", "8i", 0.3293, 0, 0], ["Pt", "8h", 0.3369, 0.3369, 0], ["Al", "2a", 0, 0, 0]], "relaxed_in": "r²SCAN", "starting_structure": "a calculated one from the Alexandria database"}, "values": {"mean_charges_e": {"Pd": -0.06, "Pt": -0.48, "Al": 2.16}, "mean_basin_volumes_Å3": {"Pd": 14.8, "Pt": 17.4, "Al": 5.2}}, "ground_state": {"method": "r²SCAN", "program": "our DFT code", "energy_above_hull_meV_per_atom": 23, "magnetic_order": "none"}, "notes_on_the_results": {"notes": ["The remaining notes are on the crystal's structure and ground state.", "Another structure of this formula, one built by analogy with a form of Pd₄Pt₄Ga, in space group I4/mmm too but with its atoms arranged differently, lies 18 meV per atom below the crystal."]}, "run_times": {"this_property": ["Our DFT code, r²SCAN single point with Bader charges (9 atoms, 648 k-points): 24 s on 4 vCPUs (AMD EPYC)."]}}